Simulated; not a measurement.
{"film": "Mo", "face": "Mo(110)", "precursor": "MoH2Cp2", "co_reactants": ["H2"], "abbreviations": {"CpH": "cyclopentadiene, C5H6", "Cp": "cyclopentadienyl, C5H5"}, "about": "A calculated cycle of thermal atomic layer deposition (ALD), in growth on one face of the film itself, so it says nothing of nucleation on another material. Its values are calculated, and use a measurement only where they say so. The precursor and the process may never have been tried, and volatility wasn't calculated. * marks an adsorbed species, (g) a gas and (s) a solid. Formulas show which atoms are joined, and no multiple bonds.", "caveat": "In rev-vdW-DF2's tests of this slab with Cl, CO and an adatom, a finer k-mesh than the energies' moved an energy of adsorption by up to 0.03 eV (1.5%), a wider cell (where the site was the same) by 0.02 eV (0.8%), and more held layers by 0.02 eV (0.9%), where the percentages are of those energies' mean size. ", "series": ["Thermal ALD on Mo(110) with H2, in which the metal's precursor changes", "Thermal ALD on Mo(110) from MoH2Cp2, in which the co-reactant changes", "Thermal ALD from MoH2Cp2 and H2, in which the film or its face changes"], "conditions": "MoH2Cp2 at 10 Pa for 2 s, then H2 at 100 Pa for 10 s, each followed by 5 s in vacuum.", "method": {"slab": "The slab was cut from the crystal at rev-vdW-DF2's lattice (a = 3.149 Å), and is 6.7 Å thick, with its lowest 50% of atoms held.", "dft": "Plane-wave PAW DFT in our DFT code. Each adsorbed fragment and each step was calculated alone on a slab about 11 to 14 Å wide. Learned potentials proposed poses and paths, and rev-vdW-DF2 gave the structures and the adsorbates' harmonic vibrations. r²SCAN+rVV10, optB88-vdW and RPBE are single points on those. optB88-vdW is close kin to rev-vdW-DF2, so their agreement shows little. RPBE has no dispersion, and can leave a molecule unbound on those structures, which acts as a false barrier to its landing, so its kinetics means little for bulky precursors.", "network": "The steps were listed by rule: the loss of each ligand, the scissions of small fragments, chosen transfers of H and of ligands, and the ways to volatile products. A step outside that list may be faster. A metal complex or silane that any of our cycles doses is taken only in the pose in which it lands, even where a step makes it on the face. Some have a form that is lower by 0.2 to about 2 eV, so such a step can be far too slow. A larger ligand breaks down only by the one or two routes that a rough search with the learned potential PET-MAD found easiest, and takes H in one order. That choice matters: for one Ru precursor, adding other cycles' carbon fragments cut the growth 7 to 600 times, and the precursor's own deposition thousands of times.", "rates": "Harmonic transition-state theory, on the adsorbates' own modes less a saddle's lowest, with those under 50 cm⁻¹ raised to that, and ideal gases with their full entropy. There's no tunnelling, and equivalent paths count once. Diffusion and a molecule's landing in its adsorbed state are assumed to have no barrier. An atom joins or leaves a solid, with no barrier, as a bare adatom. On a flat face a lone one usually lies well above the solid, so the last ligand may leave more easily at a real step or island. A metal atom can also do so with one of the face's O, as at a kink, and in a further run with one halogen. Either can give etching, which may or may not be real. Where DFT's layers of a compound film's own elements, or of Al or Zn, gather into islands, atoms also pass straight between those and the solids, which can speed etching as well as growth, though a step's values are a lone adatom's. Other atoms first have to leave theirs.", "simulation": "Our own mean-field rate equations, with 15 sites a nm² and nothing fitted to measurements, ran from the clean face for up to 100 cycles. Residues can go on building up for thousands, so even a growth that isn't marked as still changing may later fall, or stop. By-products never return, one with a metal, Si or B but no C or H leaves no faster than its vapour pressure in that functional allows (where it isn't also a reactant, and the calculated solids and 100 Pa of O2 can make it up; RPBE's is often many powers of ten above the others', and can give false etching), and the face keeps its structure. In a cycle, residues stay on top and block the face, and a solid that their chemical potentials favour is only noted. The precursor was also run by itself, on the steps that all its cycles on this face share, and once more with its metal's carbides, nitrides, oxides and phosphides free to grow and one atomic layer of the film within reach. Any carbon of its own can also become graphite, with no barrier, in a third such run, and in no other. In those three its own O, and its N except on a nitride, are crowded as its other fragments are. No other solid has a surface of its own, so the model can miss the growth of an oxide that ends a real window. The cycles ended sooner only where they repeated exactly, or were very slow to integrate. Any others are marked as still changing if their deposit varied by over 5% plus 0.005 atoms a nm² in the last 30, unless they swing. A swing's mean can depend on the time steps. Bare foreign adatoms that are under 1e-20 a site name no solid, unless the face also holds islands of them, or bare carbon chains.", "crowding": "A fragment's binding weakens as in DFT's layers of it, or of one with the same two or more atoms other than H, and steeply beyond the densest, which a small cell can make too sharp for a large ligand. Any other, and NH3, is raised by the layer's spreading pressure times its van der Waals footprint, and if it's volatile by at most its binding. Any attraction in DFT's layers is left out, unless single atoms gather into islands. A gas with a calculated vapour pressure counts as volatile above 1e-4 Pa, a sharp switch that can itself start or stop the growth. Only this cycle's own layers lend their curves, so another cycle on this face may crowd the same fragment differently. A molecule that may lie on top of the layer takes almost no room, so one that evaporates slowly can pile up past a layer. A metal complex's saddle is raised as its reactants are, and any other by the mean of its two sides. There are no hydrogen bonds between unlike species, so NH3 and H2O are hindered too much. In 5678 of our rev-vdW-DF2 calculations of a fragment or a saddle in a layer of another, made after this rule was chosen, the mean rise was 0.52 eV, and 0.80 eV by this rule, whose mean error was 0.50 eV (77% of the rises' mean size). 40% of those layers were of O, CO, Cl or F, and 75% on pure metals. A full layer can jam, since a step's products need their whole size in it, which can give a false lack of growth. Growth can be very sensitive to those sizes: making one residue 7% smaller cut one cycle's a hundredfold, and giving fragments that differ only in H their own sizes, in place of one, moved some onsets by over 200 K, in several functionals alike. The model also assumes that H crowds only H, that bare metal atoms crowd only each other, that a co-reactant's own O, N, halogen, Si, B, Al or Zn species crowd only each other (but for O beside a halide or oxide precursor), and that all the rest crowd each other. In DFT's layers those groups do crowd each other. The assumption stands in for a real layer's defects and for reactions on top of it, so the groups' amounts can add up to more than a real face holds. One further run has a single group. Where a layer was calculated in two cells, and its lone fragment binds more strongly in the wider one than in the narrower, that gain is left out, as is any smaller repulsion."}, "checks_against_measurements": ["This model missed our pass mark against published processes (70% of each outcome right, and temperatures within 50 K, better than guessing their median and 75% in order). So did an earlier version, whose cases guided its changes. It ran at its own doses, on flat faces, and is fitted to no case, but wasn't built blind to any. Growth counted, self-limited or not, at any temperature that the paper tried, unless one foreign solid stayed favoured. The figures are rev-vdW-DF2's. Its new cases are too few for a pass. Of 6 processes that grew the metal, it grew it in 3, but all of those are just old cases with one more dose. In 6 that grew an oxide or a nitride, it grew no metal, but nothing else either. For 7 precursors, its temperatures of decomposition were a mean 219 K from the published ones (42% of the absolute temperature; +162 K with its sign), or 120 K (23%; +40 K) if their carbon can become graphite, against 85 K for guessing their median. Many of the published ones are only upper bounds, and one is disputed. On the old cases, which are no test of the changes, it grew the metal in 19 of the 24 that did (RPBE in 4, and rev-vdW-DF2 in 2 if every adsorbate crowds every other), and wrongly in 3 of the 11 that didn't. It was off by 78 K (16%; +58 K) in 18 lowest reported temperatures of growth, against 47 K for guessing, and by 267 K (50%; +255 K) in 8 of decomposition, or 126 K (24%; +37 K) with graphite, against 86 K. Temperatures outside 50 to 650 °C count as those ends, and without graphite 9 of the 15 precursors didn't decompose below 650 °C. Most of the processes that grew the metal burn the ligands of Ru, Rh or Ir, and none confirms the model's growth from a chloride, or of a silicide or an aluminide.", "Against the tabulated enthalpies of 26 whole reactions of 12 precursors (halides, carbonyls and RuO₄), for each molecule of precursor, the mean absolute error was 1.57 eV (47% of the mean size) in rev-vdW-DF2, 1.59 (47%) in r²SCAN+rVV10, 1.94 (57%) in optB88-vdW and 1.76 (52%) in RPBE. Every one was too far uphill in every method, so the methods' spread doesn't show this error. VASP repeated three of them in all but RPBE, and was a further 0.05 to 0.36 eV uphill (2% to 13% of the error). In rev-vdW-DF2, 93 differences between them of over 0.3 eV (5.1 on average) were 15% off, and 95% had the right sign. So rev-vdW-DF2 missed our pass mark (0.5 eV and 15%). For 3 that burn two precursors' ligands, the mean absolute error was 5.53 eV (8.9% of the mean size) in rev-vdW-DF2, 4.46 (7.1%) in r²SCAN+rVV10, 5.67 (9.1%) in optB88-vdW and 4.88 (7.8%) in RPBE. So rev-vdW-DF2 missed our pass mark (the same).", "Against 15 barriers of small molecules on Ru, Rh, Ir and NiAl, derived from measurements (three are those of functionals that match molecular beams, one of them RPBE), the mean absolute error was 0.41 eV (46% of the mean size) in rev-vdW-DF2, 0.50 (55%) in r²SCAN+rVV10, 0.35 (39%) in optB88-vdW and 0.16 (18%) in RPBE. On average rev-vdW-DF2 put the 7 from the gas 0.56 eV (77%) too low, the 5 splittings on the surface 0.29 eV (31%) too low and the 3 recombinations 0.28 eV (22%) too high. In rev-vdW-DF2, 29 differences between them of over 0.2 eV (0.87 on average) were 58% off, and 86% had the right sign. So rev-vdW-DF2 missed our pass mark (0.2 eV and 25%, with differences under 50% off and 85% right in sign). RPBE met it. Trends between faces are barely tested. No measured case had a halogen, a precursor or a large ligand, or was on Mo or a silicide.", "Against 9 binding energies of H, O and small molecules on Ru, Rh and Ir, derived from measurements, the mean absolute error was 0.33 eV (29% of the mean size) in rev-vdW-DF2, 0.49 (43%) in r²SCAN+rVV10, 0.33 (29%) in optB88-vdW and 0.29 (25%) in RPBE. In rev-vdW-DF2, all of them were too strong. RPBE's error is mostly that of NH₃ and two alkanes, which it binds too weakly or not at all. In rev-vdW-DF2, 7 differences between them of over 0.2 eV (0.61 on average) were 25% off, and 100% had the right sign. So rev-vdW-DF2 missed our pass mark (0.2 eV and 25%, with differences under 50% off and 85% right in sign). Trends between faces are barely tested. No measured case had a halogen, a precursor or a large ligand, or was on Mo or a compound."], "this_network": {"fragments": 56, "steps": {"with a saddle": 75, "with no saddle on their lowest proposed path": 1, "with an estimated top": 5}, "layers": 8}, "how_steps_are_given": "Each functional's list is the reaction energy and the barrier (electronic, in eV), and log10 of the rate constant per second at 200, 300 and 400 °C. All are for the bare face, and count from reactants that lie apart, so crowding changes them. A rate is the constant times each reactant's coverage, and a landing's is for one site at its dose's pressure. The bonds and the prefactor are rev-vdW-DF2's, and the prefactor goes with the electronic barrier at 300 °C. The lists of fastest steps rank only scissions, chosen transfers and desorption, and not additions or most other reverse steps, which may be faster.", "cycle": {"simulation": "rev-vdW-DF2's at 400 °C", "outcome": "no growth of Mo, with solid MoC favoured", "route": "A closed route for one unit of film, which doesn't run at any useful rate. It's pieced together from the commonest steps in any of that simulation's cycles, with a preference for taking up a co-reactant and for ordinary by-products.", "net": {"reaction": "MoH2Cp2(g) + 4 H2(g) → Mo(s) + 5 C2H4(g)", "electronic energy, and free energy at 200, 300 and 400 °C with each gas at 1 bar, in eV": {"rev-vdW-DF2": [-0.02, -0.22, -0.4, -0.56], "r²SCAN+rVV10": [-0.09, -0.3, -0.48, -0.63], "optB88-vdW": [-0.2, -0.41, -0.59, -0.74], "RPBE": [-0.99, -1.2, -1.37, -1.53]}, "agreement": "The functionals agree on the sign at 300 °C, where they differ by up to 0.97 eV, or 137% of its mean size.", "by_other_methods": {"about": "Enthalpy at 298 K, partly from measurement. The gases and the solid's free atoms are in each method, in Gaussians, with rev-vdW-DF2's vibrations. The atoms condense by their elements' measured enthalpies of sublimation (CRC Handbook, 2000), and a compound forms from its elements in rev-vdW-DF2. It has no spin–orbit coupling, whose lowering of a heavy atom would put deposition further downhill. No rate or simulation uses it. Against the tabulated enthalpies of 12 reductions of gaseous halides and oxides by H₂, the mean absolute error was 0.46 eV (20% of the mean size) in ωB97M-V, 0.55 (23%) in ωB97M(2) and 0.35 (15%) in CCSD(T). So ωB97M-V missed our pass mark (0.5 eV and 15%). On the 26 reactions by which the slabs' methods were checked, the mean absolute error was 0.72 eV (21% of the mean size) in ωB97M-V, 0.85 (25%) in ωB97M(2) and 0.32 (9.4%) in CCSD(T). On the 3 that burn ligands, the mean absolute error was 1.68 eV (2.7% of the mean size) in ωB97M-V, 1.68 (2.7%) in ωB97M(2) and 0.32 (2.1%) in CCSD(T) (on the 1 that gave a value). No scored case had Rh or Ir.", "enthalpy_at_25_°C_eV": {"CCSD(T)": -0.2, "ωB97M-V": -0.51, "ωB97M(2)": 0.21}}}, "doses": [{"dose": "MoH2Cp2", "sum": "MoH2Cp2(g) → Mo(s) + 2 CCHCHCC* + 4 H2(g)", "steps": [{"step": "MoH2Cp2(g) → MoH2Cp2*", "rev-vdW-DF2": [-4.62, 0.0, 3.7, 3.7, 3.7], "r²SCAN+rVV10": [-5.03, 0.0, 3.7, 3.7, 3.7], "optB88-vdW": [-4.42, 0.0, 3.7, 3.7, 3.7], "RPBE": [-2.34, 0.0, 3.7, 3.7, 3.7]}, {"step": "MoH2Cp2* → MoHCp2* + H*, with no saddle by assumption", "note": "Many starts of MoH2Cp2* fell apart as they relaxed on the learned potential PET-MAD, so the simulation lets it split and rejoin with no saddle, beside any path that has one. DFT didn't test that.", "reaction_energy_eV": {"rev-vdW-DF2": -0.2, "r²SCAN+rVV10": -0.22, "optB88-vdW": -0.19, "RPBE": -0.21}}, {"step": "MoHCp2* → MoCp2* + H*", "rev-vdW-DF2": [-0.12, 0.1, 12.2, 12.3, 12.4], "r²SCAN+rVV10": [-0.17, 0.11, 12.1, 12.2, 12.3], "optB88-vdW": [-0.11, 0.11, 12.1, 12.2, 12.4], "RPBE": [-0.11, 0.12, 11.9, 12.1, 12.2], "bonds_at_the_saddle": "Mo–H 2.58 Å", "log10_prefactor": 13.2}, {"step": "MoCp2* → Mo(Cp)* + (Cp)*", "rev-vdW-DF2": [-0.1, 0.43, 8.1, 9.0, 9.7], "r²SCAN+rVV10": [-0.09, 0.48, 7.5, 8.6, 9.3], "optB88-vdW": [-0.06, 0.29, 9.6, 10.3, 10.8], "RPBE": [0.15, 0.16, 11.0, 11.4, 11.8], "bonds_at_the_saddle": "Mo–C 3.42 Å", "log10_prefactor": 12.8}, {"step": "Mo(Cp)* → Mo* + (Cp)*", "rev-vdW-DF2": [-0.03, 0.15, 11.0, 11.3, 11.5], "r²SCAN+rVV10": [-0.05, 0.18, 10.7, 11.1, 11.3], "optB88-vdW": [-0.07, 0.11, 11.4, 11.7, 11.9], "RPBE": [-0.12, 0.11, 11.4, 11.6, 11.8], "bonds_at_the_saddle": "Mo–C 3.27 Å", "log10_prefactor": 12.6}, {"step": "(Cp)* → cyclo[CCHCHCHCH]* + H*", "times": "2", "rev-vdW-DF2": [-0.31, 0.75, 6.2, 7.3, 8.2], "r²SCAN+rVV10": [-0.41, 0.75, 6.2, 7.4, 8.2], "optB88-vdW": [-0.29, 0.8, 5.7, 6.9, 7.8], "RPBE": [-0.27, 0.78, 5.9, 7.1, 8.0], "bonds_at_the_saddle": "C–H 1.51 Å", "log10_prefactor": 14.0}, {"step": "cyclo[CCHCHCHCH]* → cyclo[CCCHCHCH]* + H*", "times": "2", "rev-vdW-DF2": [-0.54, 0.57, 8.4, 9.3, 9.9], "r²SCAN+rVV10": [-0.61, 0.59, 8.2, 9.1, 9.7], "optB88-vdW": [-0.5, 0.62, 7.9, 8.8, 9.5], "RPBE": [-0.5, 0.6, 8.1, 9.0, 9.6], "bonds_at_the_saddle": "C–H 1.61 Å", "log10_prefactor": 14.3}, {"step": "cyclo[CCCHCHCH]* → CCHCHCHC*", "times": "2", "rev-vdW-DF2": [-0.43, 0.83, 5.1, 6.5, 7.5], "r²SCAN+rVV10": [-0.46, 0.81, 5.3, 6.7, 7.7], "optB88-vdW": [-0.48, 0.84, 4.9, 6.3, 7.4], "RPBE": [-0.44, 0.86, 4.7, 6.2, 7.2], "bonds_at_the_saddle": "C–C 1.97 Å", "log10_prefactor": 13.8}, {"step": "CCHCHCHC* → CCHCHCC* + H*", "times": "2", "rev-vdW-DF2": [-0.39, 0.6, 7.7, 8.6, 9.3], "r²SCAN+rVV10": [-0.49, 0.59, 7.8, 8.7, 9.3], "optB88-vdW": [-0.32, 0.69, 6.7, 7.8, 8.6], "RPBE": [-0.3, 0.72, 6.5, 7.6, 8.4], "bonds_at_the_saddle": "C–H 1.45 Å", "log10_prefactor": 13.9}, {"step": "2 H* → H2*, with no saddle by assumption", "times": "4", "note": "Many starts of H2* fell apart as they relaxed on the learned potential PET-MAD, so the simulation lets it split and rejoin with no saddle, beside any path that has one. DFT didn't test that.", "reaction_energy_eV": {"rev-vdW-DF2": 1.01, "r²SCAN+rVV10": 1.13, "optB88-vdW": 0.99, "RPBE": 0.95}}, {"step": "H2* → H2(g)", "times": "4", "rev-vdW-DF2": [0.4, 0.4, 10.5, 11.1, 11.6], "r²SCAN+rVV10": [0.49, 0.49, 9.5, 10.3, 10.9], "optB88-vdW": [0.35, 0.35, 11.0, 11.6, 11.9], "RPBE": [0.21, 0.21, 12.6, 12.8, 13.0], "log10_prefactor": 14.7}, {"step": "Mo* → Mo(s)", "reaction_energy_eV": {"rev-vdW-DF2": -1.12, "r²SCAN+rVV10": -1.18, "optB88-vdW": -1.03, "RPBE": -0.99}}]}, {"dose": "H2", "sum": "2 CCHCHCC* + 8 H2(g) → 5 C2H4(g)", "steps": [{"step": "CCHCHCC* → CHCC* + CHC*", "times": "2", "rev-vdW-DF2": [-0.28, 1.07, 2.7, 4.6, 5.9], "r²SCAN+rVV10": [-0.41, 1.03, 3.1, 4.9, 6.1], "optB88-vdW": [-0.2, 1.16, 1.7, 3.7, 5.1], "RPBE": [-0.21, 1.17, 1.6, 3.6, 5.1], "bonds_at_the_saddle": "C–C 1.90 Å", "log10_prefactor": 13.9}, {"step": "CHCC* → C2* + CH*", "times": "2", "rev-vdW-DF2": [-0.85, 0.48, 8.3, 9.1, 9.8], "r²SCAN+rVV10": [-0.97, 0.49, 8.2, 9.1, 9.7], "optB88-vdW": [-0.89, 0.47, 8.4, 9.2, 9.8], "RPBE": [-0.89, 0.48, 8.3, 9.2, 9.8], "bonds_at_the_saddle": "C–C 1.95 Å", "log10_prefactor": 13.4}, {"step": "H2(g) → H2*", "times": "8", "rev-vdW-DF2": [-0.4, 0.0, 5.8, 5.7, 5.7], "r²SCAN+rVV10": [-0.49, 0.0, 5.8, 5.7, 5.7], "optB88-vdW": [-0.35, 0.0, 5.8, 5.7, 5.7], "RPBE": [-0.21, 0.0, 5.8, 5.7, 5.7]}, {"step": "H2* → 2 H*, with no saddle by assumption", "times": "8", "note": "Many starts of H2* fell apart as they relaxed on the learned potential PET-MAD, so the simulation lets it split and rejoin with no saddle, beside any path that has one. DFT didn't test that.", "reaction_energy_eV": {"rev-vdW-DF2": -1.01, "r²SCAN+rVV10": -1.13, "optB88-vdW": -0.99, "RPBE": -0.95}}, {"step": "C2* + H* → CHC*", "times": "2", "rev-vdW-DF2": [0.15, 1.15, 1.3, 3.4, 4.9], "r²SCAN+rVV10": [0.21, 1.24, 0.4, 2.6, 4.2], "optB88-vdW": [0.14, 1.19, 0.9, 3.0, 4.6], "RPBE": [0.1, 1.15, 1.3, 3.4, 4.9], "bonds_at_the_saddle": "C–H 1.39 Å", "log10_prefactor": 13.5}, {"step": "CHC* + H* → C2H2*", "times": "4", "rev-vdW-DF2": [0.03, 1.1, 2.0, 4.1, 5.5], "r²SCAN+rVV10": [0.08, 1.2, 1.0, 3.2, 4.8], "optB88-vdW": [0.01, 1.11, 1.9, 4.0, 5.4], "RPBE": [-0.01, 1.1, 2.0, 4.1, 5.5], "bonds_at_the_saddle": "C–H 1.69 Å", "log10_prefactor": 13.8}, {"step": "2 CH* → C2H2*", "rev-vdW-DF2": [0.02, 1.09, 0.9, 3.0, 4.4], "r²SCAN+rVV10": [0.13, 1.2, -0.2, 2.1, 3.7], "optB88-vdW": [0.04, 1.1, 0.8, 2.9, 4.4], "RPBE": [0.05, 1.12, 0.7, 2.8, 4.3], "bonds_at_the_saddle": "C–C 2.02 Å", "log10_prefactor": 12.6}, {"step": "C2H2* + H* → CH2CH*", "times": "5", "rev-vdW-DF2": [1.13, 1.17, -0.2, 2.1, 3.7], "r²SCAN+rVV10": [1.24, 1.27, -1.2, 1.3, 3.0], "optB88-vdW": [1.1, 1.16, -0.1, 2.2, 3.8], "RPBE": [1.1, 1.15, 0.1, 2.3, 3.9], "bonds_at_the_saddle": "C–H 1.18 Å", "log10_prefactor": 12.4}, {"step": "CH2CH* + H* → C2H4*", "times": "5", "rev-vdW-DF2": [0.47, 0.91, 3.4, 5.1, 6.3], "r²SCAN+rVV10": [0.52, 0.99, 2.6, 4.4, 5.8], "optB88-vdW": [0.44, 0.92, 3.3, 5.1, 6.3], "RPBE": [0.41, 0.89, 3.6, 5.3, 6.5], "bonds_at_the_saddle": "C–H 1.61 Å", "log10_prefactor": 13.1}, {"step": "C2H4* → C2H4(g)", "times": "5", "rev-vdW-DF2": [1.79, 1.79, -2.3, 1.1, 3.4], "r²SCAN+rVV10": [2.04, 2.04, -4.9, -1.0, 1.6], "optB88-vdW": [1.66, 1.66, -0.9, 2.2, 4.4], "RPBE": [0.95, 0.95, 6.7, 8.5, 9.7], "log10_prefactor": 16.9}]}]}, "competing_reactions": {"fastest_steps_of_each_reactant_and_ligand": {"MoH2Cp2*": [{"step": "MoH2Cp2* → MoHCp2* + H*, with no saddle by assumption", "values": "as above"}, {"step": "MoH2Cp2* → MoHCp2* + H*", "rev-vdW-DF2": [-0.2, 0.12, 12.1, 12.3, 12.5], "r²SCAN+rVV10": [-0.22, 0.15, 11.9, 12.1, 12.3], "optB88-vdW": [-0.19, 0.13, 12.0, 12.2, 12.4], "RPBE": [-0.21, 0.16, 11.8, 12.0, 12.2], "bonds_at_the_saddle": "Mo–H 2.42 Å", "log10_prefactor": 13.4}, {"step": "MoH2Cp2* → MoH2(Cp)* + (Cp)*", "rev-vdW-DF2": [-0.31, 0.31, 9.9, 10.6, 11.0], "r²SCAN+rVV10": [-0.38, 0.3, 10.0, 10.6, 11.0], "optB88-vdW": [-0.39, 0.27, 10.4, 10.9, 11.3], "RPBE": [-0.68, 0.18, 11.3, 11.7, 12.0], "bonds_at_the_saddle": "Mo–C 3.00 Å", "log10_prefactor": 13.3}, {"step": "MoH2Cp2* → MoH2Cp2(g)", "rev-vdW-DF2": [4.62, 4.62, -32.6, -23.8, -17.7], "r²SCAN+rVV10": [5.03, 5.03, -36.9, -27.4, -20.7], "optB88-vdW": [4.42, 4.42, -30.4, -22.0, -16.2], "RPBE": [2.34, 2.34, -8.3, -3.8, -0.7], "log10_prefactor": 16.8}], "H2*": [{"step": "H2* → 2 H*", "rev-vdW-DF2": [-1.01, 0.07, 12.9, 12.9, 13.0], "r²SCAN+rVV10": [-1.13, 0.05, 13.0, 13.1, 13.1], "optB88-vdW": [-0.99, 0.09, 12.7, 12.8, 12.8], "RPBE": [-0.95, 0.07, 12.9, 12.9, 12.9], "bonds_at_the_saddle": "H–H 1.02 Å", "log10_prefactor": 13.5}, {"step": "H2* → H2(g)", "values": "as above"}], "(Cp)*": [{"step": "(Cp)* → CHCHCHCHCH*", "rev-vdW-DF2": [-0.53, 0.63, 6.7, 7.8, 8.6], "r²SCAN+rVV10": [-0.61, 0.65, 6.6, 7.7, 8.5], "optB88-vdW": [-0.52, 0.66, 6.4, 7.6, 8.4], "RPBE": [-0.46, 0.69, 6.2, 7.4, 8.2], "bonds_at_the_saddle": "C–C 2.00 Å", "log10_prefactor": 13.4}, {"step": "(Cp)* → cyclo[CCHCHCHCH]* + H*", "values": "as above"}]}, "the_precursor_alone": {"about": "One dose and purge of the precursor on the clean face at 400 °C, in rev-vdW-DF2's simulation.", "gases_given_off_less_taken_up_per_nm2": {"H2(g)": 8.6, "MoH2Cp2(g)": -1.5, "C2H2(g)": 0.011, "CpH(g)": 0.0056}, "left_on_each_nm2": {"C2*": 6.4, "C*": 0.84, "CCHCHCC*": 0.23}, "one_of_its_routes": "MoH2Cp2(g) → Mo(s) + 6 H2(g) + 5 C2*", "steps": [{"step": "MoH2Cp2(g) → MoH2Cp2*", "values": "as above"}, {"step": "MoH2Cp2* → MoHCp2* + H*, with no saddle by assumption", "values": "as above"}, {"step": "MoHCp2* → MoCp2* + H*", "values": "as above"}, {"step": "MoCp2* → Mo(Cp)* + (Cp)*", "values": "as above"}, {"step": "Mo(Cp)* → Mo* + (Cp)*", "values": "as above"}, {"step": "(Cp)* → CHCHCHCHCH*", "times": "2", "values": "as above"}, {"step": "CHCHCHCHCH* → CHCHCCHCH* + H*", "times": "2", "rev-vdW-DF2": [-0.44, 0.43, 10.5, 11.0, 11.4], "r²SCAN+rVV10": [-0.53, 0.4, 10.7, 11.2, 11.6], "optB88-vdW": [-0.42, 0.48, 9.9, 10.5, 11.0], "RPBE": [-0.38, 0.49, 9.8, 10.5, 10.9], "bonds_at_the_saddle": "C–H 1.54 Å", "log10_prefactor": 14.8}, {"step": "CHCHCCHCH* → CHCHCCH* + CH*", "times": "2", "rev-vdW-DF2": [-0.7, 0.56, 7.8, 8.7, 9.4], "r²SCAN+rVV10": [-0.83, 0.51, 8.3, 9.2, 9.8], "optB88-vdW": [-0.64, 0.67, 6.5, 7.7, 8.6], "RPBE": [-0.72, 0.61, 7.2, 8.2, 9.0], "bonds_at_the_saddle": "C–C 1.90 Å", "log10_prefactor": 13.6}, {"step": "CHCHCCH* → C2H2* + CHC*", "times": "2", "rev-vdW-DF2": [-0.95, 0.41, 8.9, 9.6, 10.1], "r²SCAN+rVV10": [-1.09, 0.4, 9.0, 9.7, 10.2], "optB88-vdW": [-0.95, 0.46, 8.4, 9.2, 9.8], "RPBE": [-0.97, 0.46, 8.4, 9.2, 9.8], "bonds_at_the_saddle": "C–C 1.85 Å", "log10_prefactor": 13.2}, {"step": "C2H2* → CHC* + H*", "times": "2", "rev-vdW-DF2": [-0.03, 1.07, 3.5, 5.3, 6.5], "r²SCAN+rVV10": [-0.08, 1.12, 3.0, 4.8, 6.1], "optB88-vdW": [-0.01, 1.1, 3.2, 5.0, 6.3], "RPBE": [0.01, 1.12, 3.0, 4.9, 6.2], "bonds_at_the_saddle": "C–H 1.69 Å", "log10_prefactor": 14.7}, {"step": "CHC* → C2* + H*", "times": "4", "rev-vdW-DF2": [-0.15, 1.0, 3.8, 5.5, 6.6], "r²SCAN+rVV10": [-0.21, 1.02, 3.6, 5.3, 6.5], "optB88-vdW": [-0.14, 1.05, 3.3, 5.1, 6.3], "RPBE": [-0.1, 1.05, 3.3, 5.0, 6.3], "bonds_at_the_saddle": "C–H 1.39 Å", "log10_prefactor": 14.3}, {"step": "CH* → C* + H*", "times": "2", "rev-vdW-DF2": [-0.01, 1.11, 2.3, 4.2, 5.5], "r²SCAN+rVV10": [-0.03, 1.18, 1.5, 3.5, 4.9], "optB88-vdW": [0.04, 1.17, 1.6, 3.6, 5.0], "RPBE": [0.16, 1.24, 0.9, 3.0, 4.5], "bonds_at_the_saddle": "C–H 1.53 Å", "log10_prefactor": 13.9}, {"step": "2 C* → C2*", "rev-vdW-DF2": [-0.13, 1.65, -4.3, -1.3, 0.9], "r²SCAN+rVV10": [-0.1, 1.72, -5.0, -1.9, 0.4], "optB88-vdW": [-0.21, 1.57, -3.5, -0.6, 1.4], "RPBE": [-0.35, 1.39, -1.5, 1.1, 2.8], "bonds_at_the_saddle": "C–C 2.06 Å", "log10_prefactor": 13.2}, {"step": "2 H* → H2*, with no saddle by assumption", "times": "6", "values": "as above"}, {"step": "H2* → H2(g)", "times": "6", "values": "as above"}, {"step": "Mo* → Mo(s)", "values": "as above"}]}, "by_thermodynamics": {"about": "Each reactant's most favourable overall reaction by itself or with the film, whatever its rate, among the calculated solids and this network's gases, by rev-vdW-DF2's free energy at 300 °C.", "MoH2Cp2": {"reaction": "19 Mo(s) + MoH2Cp2(g) → 10 Mo2C(s) + 6 H2(g)", "electronic energy, and free energy at 200, 300 and 400 °C with each gas at 1 bar, in eV": {"rev-vdW-DF2": [-7.08, -11.15, -11.71, -12.3], "r²SCAN+rVV10": [-6.01, -10.07, -10.64, -11.23], "optB88-vdW": [-6.64, -10.7, -11.27, -11.86], "RPBE": [-4.25, -8.32, -8.88, -9.47]}, "agreement": "The functionals agree on the sign at 300 °C, where they differ by up to 2.83 eV, or 27% of its mean size."}, "H2": "none"}, "decomposition_in_the_gas": {"method": "Single points in Gaussian bases in our DFT code, on PBE0-D3(BJ) structures, for the single steps that a search with the learned potential OrbMol-v2 found likeliest. Saddles have transition-state theory's rates, and bonds that break without one a ceiling, from rejoining at every collision. The rates are for 10 Pa of the vapour in 100 Pa of N2, and are forward ones alone, so less is lost where the products rejoin. Surfaces, chains and routes of several steps aren't counted, and can be far faster. Against 5 measured rates of silanes' and aluminium alkyls' eliminations at high pressure, the rates were off by a mean factor of 18.1 in ωB97M-V, 19.8 in PBE0-D3(BJ) and 86.0 in r²SCAN-D4. As free-energy barriers, in ωB97M-V, 8 differences between them of over 0.2 eV (0.68 on average) were 29% off, and 100% had the right sign. So ωB97M-V missed our pass mark (tenfold, with differences under 50% off and 85% right in sign). No transition metal's rate was checked, nor the slowing at low pressure. These rates aren't in the simulation.", "MoH2Cp2": {"fastest_at_400_°C": "MoH2Cp2 → MoCp2 + H2", "doubts": ["Some of these results are doubtful; see the notes after them."], "log10 of a ceiling on the calculated channels' forward rate per second at 200, 300 and 400 °C": {"ωB97M-V": [-1.3, 1.6, 3.7], "PBE0-D3(BJ)": [-1.9, 1.2, 3.3], "r²SCAN-D4": [-2.4, 0.8, 3.0], "ωB97M(2)": [-4.0, -0.6, 1.8]}, "notes_on_the_results": {"doubts": ["The fastest channel, MoH2Cp2 → MoCp2 + H2, needs a change of spin, so its real rate may be lower by many powers of ten.", "CCSD(T)'s barrier of MoH2Cp2 → MoCp2 + H2 isn't given, as its restricted orbitals can't hold opposed spins."]}}, "H2": {"fastest_at_400_°C": "H2 → 2 H", "log10 of a ceiling on the calculated channels' forward rate per second at 200, 300 and 400 °C": {"ωB97M-V": [-39.8, -31.6, -25.8], "PBE0-D3(BJ)": [-38.0, -30.1, -24.5], "r²SCAN-D4": [-39.4, -31.3, -25.6], "ωB97M(2)": [-39.8, -31.6, -25.8], "CCSD(T)": [-40.2, -31.9, -26.1]}}}}, "simulated_growth": {"about": "Simulated every 25 °C. Growth is the metal's atoms a nm² in the last cycle, and counts from 0.15. It's unlimited, as in chemical vapour deposition, if it's over 30 or if a dose of the precursor by itself still deposits over a quarter as much after 200 to 1,900 s of it, on the shared steps, which lack any traps or routes that this cycle's add. That deposit may then still be changing, by tenfold or more. What one reactant deposits otherwise is named at about that share, and etching is a net loss of the metal. Such rates assume an endless supply of gas. Self-limited growth needn't be saturated, since the cycle may clear the residues that stop a reactant by itself. A window is where growth is self-limited, the metal's share of the deposit is within 9 at.% of the film's, the precursor doesn't go on depositing with its residues, and no foreign solid is named. One is named only if it's favoured at the end of every dose (in unlimited growth, of the precursor's), among the elements and the incomplete set of compounds, nearly all binary, that were calculated. The face also has to hold over one atom a nm² of each of its foreign elements, even if only in whole ligands, so a solid may be favoured within a window too. Of several, the one that gains most for each of its atoms is named, though another may be more stable. All four functionals put every checked deposition from a halide, a carbonyl or RuO4 too far uphill, by about half of its enthalpy's mean size, so a lack of growth, or etching, may be false even where they agree.", "doubt": "As the precursor lands, a ligand already lets go of much of its hold on the metal, so its binding includes that, and its first barriers aren't those of the whole molecule. Whether a search finds such a form is partly chance, and can make similar precursors' binding differ by over 2 eV. The precursor's carbon has no sink in the model's main runs, so any that stays shuts the face, and limits the growth by assumption. A lack of deposition by the precursor alone, or a window's upper end, is therefore no sign that it's stable. In the other limit, if its carbon can also become graphite with no barrier, which may be too easy, the precursor alone first goes on depositing at 75 °C in rev-vdW-DF2. Only bare C atoms and chains become graphite, so any other fragments can jam the face, and delay that by over 100 K.", "rev-vdW-DF2": {"outcomes": {"50 to 75 °C": "no growth of Mo, with solid C favoured", "100 to 400 °C": "no growth of Mo, with solid MoC favoured", "425 to 500 °C": "no growth of Mo, with solid C favoured", "525 to 650 °C": "no growth of Mo, with solid MoC favoured"}, "°C": [100, 150, 200, 250, 300, 350, 400], "Mo in a cycle": [0, 0, 0, 0, 0, 0.006, 0.0082], "Mo from the precursor alone, with no sink for its carbon": [0, 0, 0, 0, 0, 0, 0], "Mo from the precursor alone, if its residues can form solids, and its carbon graphite, with no barrier": [0.98, 12, 17, 18, 100, 930, 130000], "C left in broken ligands by its first dose": [17, 16, 16, 16, 15, 15, 15], "at_400_°C_where_the_cycles_give_no_growth": {"left_on_each_nm2": {"C2*": 6.7, "C*": 0.87}, "most_limiting_step": "CH2CH* + H* → C2H4*, in the dose and purge of H2. Its barrier on the bare face is 0.91 eV. Made ten times faster both ways, it raises the growth a few cycles later from 0.0082 to 0.069, the most of 22 tried that pile up no residue. Over the last 20 of 200 more cycles the mean growth is 0.069 with that haste, and 0.0082 without."}}, "r²SCAN+rVV10": {"outcomes": {"50 to 100 °C": "no growth of Mo, with solid C favoured", "125 to 650 °C": "no growth of Mo, with solid MoC favoured"}, "°C": [100, 150, 200, 250, 300, 350, 400], "Mo in a cycle": [0, 0, 0, 0, 0.0067, 0.015, 0.021], "Mo from the precursor alone, with no sink for its carbon": [0, 0, 0, 0, 0, 0, 0], "Mo from the precursor alone, if its residues can form solids, and its carbon graphite, with no barrier": [0.37, 4.4, 26, 17, 61, 510, 130000], "C left in broken ligands by its first dose": [17, 17, 16, 16, 16, 15, 15], "at_400_°C_where_the_cycles_give_no_growth": {"left_on_each_nm2": {"C2*": 6.7, "C*": 0.63}, "most_limiting_step": "CH2CH* + H* → C2H4*, in the dose and purge of H2. Its barrier on the bare face is 0.99 eV. Made ten times faster both ways, it raises the growth a few cycles later from 0.021 to 0.12, the most of 23 tried that pile up no residue. Over the last 20 of 200 more cycles the mean growth is 0.12 with that haste, and 0.021 without."}}, "optB88-vdW": {"outcomes": {"50 to 100 °C": "no growth of Mo, with solid C favoured", "125 to 200 °C": "no growth of Mo, with solid MoC favoured", "225 to 250 °C": "no growth of Mo, with solid C favoured", "275 °C": "no growth of Mo, with solid MoC favoured", "300 to 600 °C": "no growth of Mo, with solid C favoured", "625 to 650 °C": "self-limited growth, with solid MoC favoured"}, "°C": [100, 150, 200, 250, 300, 350, 400], "Mo in a cycle": [0, 0, 0, 0, 0, 0, 0], "Mo from the precursor alone, with no sink for its carbon": [0, 0, 0, 0, 0, 0, 0], "Mo from the precursor alone, if its residues can form solids, and its carbon graphite, with no barrier": [0.056, 0, 16, 14, 26, 180, 1400], "C left in broken ligands by its first dose": [17, 16, 16, 16, 16, 15, 15], "at_400_°C_where_the_cycles_give_no_growth": {"left_on_each_nm2": {"C2*": 6.6, "C*": 1.0}, "most_limiting_step": "CH2CH* + H* → C2H4*, in the dose and purge of H2. Its barrier on the bare face is 0.92 eV. Made ten times faster both ways, it raises the growth a few cycles later from 0.0027 to 0.023, the most of 25 tried that pile up no residue. Over the last 20 of 200 more cycles the mean growth is 0.023 with that haste, and 0.0027 without."}}, "RPBE": {"outcomes": {"50 to 450 °C": "no growth of Mo, with solid C favoured", "475 to 650 °C": "self-limited growth, with solid Mo2C favoured"}, "°C": [100, 150, 200, 250, 300, 350, 400], "Mo in a cycle": [0, 0, 0, 0, 0.0059, 0.02, 0.059], "Mo from the precursor alone, with no sink for its carbon": [0, 0, 0, 0, 0, 0, 0], "Mo from the precursor alone, if its residues can form solids, and its carbon graphite, with no barrier": [0.16, 6.5, 11, 120, 1600, 17000, 130000], "C left in broken ligands by its first dose": [14, 14, 13, 13, 13, 12, 12], "at_400_°C_where_the_cycles_give_no_growth": {"left_on_each_nm2": {"C2*": 5.4, "C*": 0.99}, "most_limiting_step": "C2H2* → C2H2(g), in the dose and purge of H2. Its barrier on the bare face is 3.41 eV. Made ten times faster both ways, it raises the growth a few cycles later from 0.059 to 0.15, the most of 27 tried that pile up no residue. Over the last 20 of 200 more cycles the mean growth is 0.15 with that haste, and 0.059 without."}}, "rev-vdW-DF2, if every adsorbate crowds every other": {"50 to 200 °C": "no growth of Mo, with solid C favoured", "225 to 400 °C": "no growth of Mo, with solid MoC favoured", "425 to 525 °C": "no growth of Mo, with solid C favoured", "550 to 650 °C": "no growth of Mo, with solid MoC favoured"}}, "one_simulated_cycle": {"about": "Cycle 8 of rev-vdW-DF2's simulation at 400 °C, on each nm². Only the largest amounts are given.", "doses": [{"dose": "MoH2Cp2", "gases_given_off_less_taken_up": {"H2(g)": 0.049, "MoH2Cp2(g)": -0.0082}, "left_after_its_purge": {"C2*": 6.7, "C*": 0.86}}, {"dose": "H2", "gases_given_off_less_taken_up": {"H2(g)": -0.082, "C2H4(g)": 0.041}, "left_after_its_purge": {"C2*": 6.7, "C*": 0.87}}]}, "simulated_window_up_to_400_°C": {"rev-vdW-DF2": "none", "r²SCAN+rVV10": "none", "optB88-vdW": "none", "RPBE": "none", "agreement": "No functional has one.", "rev-vdW-DF2, if every adsorbate crowds every other": "none"}}